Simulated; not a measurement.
{"formula": "Ti5Si3", "space_group": "I4/mcm", "property": "phonon-limited electrical resistivity", "method": {"name": "An attempt at harmonic phonons and their coupling to the electrons by linear response in r²SCAN, without spin–orbit coupling, and then at the Boltzmann equation, whose result our own script scales to the converged plasma energy", "program": "dft", "known_error": "In our tests it gave 0.35 to 1.6 times the measured resistivities of 37 compounds, and typically 0.85 times."}, "notes": ["Spin fluctuations are left out, and if they are strong here they would add to the resistivity."], "caution": "Some of these results are doubtful; see the notes after them.", "structure": {"cell": {"a": 6.545, "c": 11.481}, "sites": [["Ti", "4c", 0, 0, 0], ["Ti", "16l", 0.1666, 0.6666, 0.1505], ["Si", "4a", 0, 0, 0.25], ["Si", "8h", 0.3706, 0.8706, 0]], "relaxed_in": "r²SCAN", "starting_structure": "a calculated one from the Alexandria database"}, "values": {"resistivity_300K_microohm_cm": null}, "ground_state": {"method": "r²SCAN", "program": "dft", "energy_above_hull_meV_per_atom": 47, "magnetic_order": "antiferromagnetic"}, "notes_on_the_results": {"notes": ["No value is given. The ground state has moments, which a run in PBEsol didn't keep, and this calculation is of the crystal without them.", "The run's numbers follow all the same. They may be far off.", "The DFT code relaxed the crystal again in r²SCAN, where its volume is 0.4% smaller. Linear response gave its harmonic phonons and their coupling to the electrons, on a mesh that stands for a supercell 11 Å wide. The electrons' smearing of 0.4 eV, with which the phonons were calculated, can hide a weak charge-density wave. For the sums over the Fermi surface, the phonons and their coupling were interpolated onto a much denser mesh.", "By the Boltzmann equation, phonons give a perfect crystal 87.6 μΩ cm at 300 K, as the inverse of its mean conductivity. It is 78.0 in the plane of a and b, and 116 along c.", "Carriers, in r²SCAN: a plasma energy of 2.43 eV, 1.16 states per eV per atom at the Fermi level, and a root mean square speed of 0.17 × 10⁶ m/s. The plasma energy is a root mean square over directions. It is 2.55 in the plane of a and b, and 2.16 along c. The density of states is averaged over much less than 0.1 eV, and a mean over that range differs from it.", "Scattering: λ = 0.51, and λ_tr = 0.52 with each collision counted by how much it turns the current. Half of λ_tr comes from phonons under 23.3 meV. The lifetime, by Drude's formula, is 9.46 fs.", "In μΩ cm, the resistivity is 1207 λ_tr over the square of the plasma energy in eV, times 0.92 for how fully 300 K excites the phonons, and times 0.90 for the rest: the current favours the states that scatter least, and the bands change within kT of the Fermi level. With only the temperature and the phonons' excitation changed, as in Ziman's formula, it rises by 0.389% per K at 300 K, and falls to 9.85 μΩ cm at 77 K, where that formula errs high. Half of the resistivity at 77 K comes from phonons under 18.2 meV.", "The mean free path, weighted by the current, is 2.12 nm. That is so short that a real crystal's resistivity would begin to saturate, below this value. A square wire 8 nm wide along a, the best of three directions at right angles, would have 96.7 μΩ cm, if its walls scatter every electron diffusely. Wires in other directions may differ: in our two tests on cubic metals, they gave up to 7% more in NiAl, and about twice as much in ReO₃.", "By Drude's formula, the resistivity is scaled from the plasma energy on the Fermi surface's mesh to the converged one. The mean free path isn't scaled, and its change with the mesh isn't given. With an eighth of the points on the mesh for the Fermi surface, the resistivity comes out within 1%, and changes by up to 4% along single directions, and the wire's differs by 2%. The full mesh's density of states is within 3% of the converged one. The phonons' own mesh wasn't refined. The phonons were calculated directly at none of the wavevectors that would double the primitive cell, so an instability there could be missed.", "The remaining notes are on the crystal's structure and ground state.", "The crystal lies 47 meV per atom above another structure of this formula, a measured one (COD 1541130) in space group P6_3/mcm.", "DFT often gives a metal weak moments that the real one lacks, so this one's may not be real."]}, "run_times": {"this_property": ["r²SCAN single point, 2 runs (16 atoms): 10 s (36 k-points) and 28 s (432 k-points) on 4 vCPUs (Intel Xeon).", "r²SCAN relaxation (16 atoms, 144 k-points, 6 steps): 7 s on 16 vCPUs (AMD EPYC).", "r²SCAN DFPT electron–phonon coupling with its ground state, Boltzmann resistivity and Eliashberg equations (16 atoms, 243 k-points, 9-point q-mesh, 4,608-point fine k- and q-mesh): 11 h on 60 vCPUs (Intel Xeon).", "Together these used 683 vCPU-hours."]}}